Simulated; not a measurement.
{"material": "amorphous SiO₂/largely crystalline HfO₂ with an oxide layer of 75% La and 25% Dy", "family": "dipole layers between amorphous silica and largely crystalline hafnia", "design": {"dopant": "La", "codopant": "Dy", "share": 25}, "added_cations_1e14_per_cm2": {"Dy": 1.81, "La": 5.44}, "method": "Learned potentials made this structure. NEP89 quenched the two films, and PET-MAD relaxed them, and then, with every mass set to 25 u, melted the middle of the stack at 5000 K, held it at 3200 K for 4.5 ps, cooled it to 1400 K in 9 ps and then to 100 K, and relaxed it. r²SCAN in our DFT code at 500 eV (PAW, Γ point, dipole correction) then relaxed it for up to 12 steps, towards 0.12 eV/Å. Atoms tagged 0 stayed where the potentials put them, and those tagged 2 moved as one body. The undoped stacks' and crystalline oxides' values were calculated beforehand in our DFT code, with the same PAW files. A threshold shift is the vacuum step of a blank, which is the same stack with a layer of HfO₂, less this stack's. The learned potential is poor for open 4f shells, so it melted Y in place of Dy, and only the DFT relaxation tells the two apart. There Dy is trivalent, with its 4f electrons held in the core, so their levels are left out of the gap.", "check_against_measurements": "This method missed its check: for six elements, differences between mean shifts were 0.32 V off, where 0.25 was allowed and predicting no change gives 0.44. That supports a large change's direction, and not its size. The other quantities are unchecked. Measured with Dy alone, in other stacks: about −0.25 V from a 1 nm cap, of which an unknown share reached the interface (Van Elshocht et al., Journal of Vacuum Science and Technology B 27, 209, 2009).", "limits": "There is no silicon channel, gate metal or fixed charge, and the layer was put at the interface by hand. The potentials have no explicit long-range electrostatics. PET-MAD's energies favour large dipoles more than r²SCAN's do, so it probably exaggerates differences between layers. The slab's free faces can set its gap. The melt's height is fixed by an assumed volume for each oxide, which the added thickness mostly repeats.", "note": "This is one small glass. Its step scatters from glass to glass by 0.6 to 1.2 V, depending on the layer, so only the mean of many is a prediction. A state's shares are as our DFT code divides it among the atoms, and another division would give other shares.", "caution": "Some of these results are doubtful; see the notes after them.", "zero_of_the_shifts": "The blank only adds HfO₂ to HfO₂, which should shift nothing, yet its vacuum step lies 0.26 ± 0.05 V from that of the stack with no layer, for an unknown cause. So the zero of these shifts is unsure by about that much, and those from the blank were mostly more negative than the measured ones.", "threshold_shift_of_all_cells_V": {"mean": -0.62, "standard_error": 0.06, "cells": 127, "mean_from_the_stack_with_no_layer": -0.359}, "r2SCAN": {"vacuum_step_hafnia_less_silica_eV": -1.214, "slab_gap_eV": 3.936, "highest_filled_state_shares": {"Si": 0.03, "O": 0.93, "Hf": 0.0, "Dy": 0.0, "La": 0.04}, "lowest_empty_state_shares": {"Si": 0.0, "O": 0.38, "Hf": 0.61, "Dy": 0.0, "La": 0.01}, "threshold_shift_V": -0.312, "largest_force_left_eV_per_angstrom": 0.116, "dopants": {"Dy": {"effective_coordination_number": 4.5, "oxygen_bond_angstrom": 2.225, "share_of_its_oxygens_on_Si": 0.73, "share_of_its_oxygens_on_Hf": 0.36}, "La": {"effective_coordination_number": 5.12, "oxygen_bond_angstrom": 2.415, "share_of_its_oxygens_on_Si": 0.73, "share_of_its_oxygens_on_Hf": 0.4}}, "Si_O_Si_bridges": 37, "oxygens_on_one_Si": 22, "O_O_bonds": 0}, "structure_from_the_learned_potentials": {"cell_angstrom": [10.5, 10.5, 30.0], "elements": "Si Si O O Si O Si O Si Si O O O O O O Si O O Si O O Si O O O O O Si O O O O Si O O Si Si O O Si O Si Si O O Si Si O O O O O O Si O O O O O O O Si O O Si O Si Si O O Si O O O Hf Hf O Hf Hf O Hf Hf O O O O O O Hf O O O O O O O O O Hf Hf O O O Hf Hf O O O Hf O O O O Hf O Hf O O Hf Hf O Hf Hf Hf Hf O O O O O Hf O Hf O O O O O Hf O O O Hf O O O O Dy O O La La O La La O La O La O O O Dy", "tags": "10101111000111100010000110110000000110011110001110101001110001100001000111221222111212212211122122212112111212222121112212112121112222112121112211111111111111111111", "positions_angstrom": [[3.433, 4.733, 15.034], [3.743, 7.962, 6.506], [10.308, 9.958, 16.18], [6.683, 7.696, 8.402], [9.227, 8.117, 12.547], [1.337, 7.957, 9.763], [7.354, 2.743, 12.686], [2.731, 5.638, 9.57], [7.82, 4.75, 7.56], [2.595, 2.684, 7.836], [5.491, 1.182, 6.673], [4.426, 1.289, 10.936], [0.354, 1.072, 11.093], [7.931, 2.761, 11.16], [5.739, 2.908, 12.666], [7.615, 5.301, 9.078], [2.109, 6.927, 8.816], [10.08, 1.79, 8.672], [6.389, 6.648, 10.897], [6.416, 6.373, 9.286], [4.412, 10.348, 8.635], [3.906, 3.559, 8.155], [4.159, 0.345, 7.098], [5.055, 8.241, 12.757], [5.015, 0.022, 16.041], [9.396, 4.462, 7.396], [6.868, 6.449, 13.614], [6.298, 9.935, 10.543], [6.806, 7.455, 6.79], [1.114, 6.364, 7.684], [6.284, 1.548, 9.169], [2.072, 2.208, 9.272], [2.573, 7.153, 5.654], [4.028, 4.717, 9.276], [5.128, 5.672, 8.623], [7.758, 1.239, 13.224], [10.222, 7.79, 9.83], [6.64, 1.864, 7.604], [7.368, 5.939, 6.534], [3.097, 2.623, 12.608], [0.908, 3.303, 15.797], [9.557, 6.589, 12.902], [0.308, 8.962, 14.96], [9.496, 8.738, 6.862], [3.752, 9.564, 6.206], [1.523, 3.654, 7.162], [4.503, 6.405, 17.386], [0.571, 2.215, 9.942], [4.453, 3.987, 10.658], [0.493, 5.216, 5.466], [5.751, 5.424, 17.608], [6.892, 3.44, 7.327], [8.222, 3.882, 13.466], [9.544, 8.254, 8.423], [1.056, 6.641, 6.092], [9.785, 6.334, 10.148], [7.669, 8.501, 12.305], [9.828, 8.758, 11.121], [3.296, 7.754, 8.071], [2.926, 1.389, 6.945], [8.011, 1.134, 7.206], [10.302, 4.396, 16.245], [4.423, 2.741, 11.718], [10.473, 7.84, 5.909], [5.292, 7.533, 6.174], [9.605, 1.288, 7.178], [10.063, 10.273, 6.796], [5.286, 0.441, 9.863], [0.107, 3.94, 6.458], [7.954, 8.522, 6.32], [10.096, 2.412, 6.07], [6.376, 7.426, 12.418], [0.144, 3.777, 18.914], [5.705, 9.334, 20.99], [1.902, 3.985, 22.716], [8.622, 0.484, 24.098], [6.938, 2.196, 18.897], [4.62, 7.49, 22.523], [3.375, 0.486, 24.108], [6.036, 2.236, 22.998], [3.674, 6.813, 18.743], [5.922, 9.399, 17.332], [1.749, 2.361, 19.231], [9.873, 3.988, 22.512], [0.557, 7.81, 18.602], [9.872, 0.487, 22.516], [4.671, 2.239, 24.474], [0.484, 2.189, 20.886], [4.621, 0.49, 22.52], [0.789, 5.736, 22.998], [3.715, 5.922, 14.025], [8.614, 6.072, 20.361], [0.278, 2.067, 14.919], [9.87, 7.487, 22.513], [1.901, 7.488, 22.718], [1.877, 2.771, 17.056], [9.919, 2.239, 24.472], [7.479, 9.237, 24.522], [7.479, 5.732, 24.527], [9.374, 8.509, 17.427], [6.036, 9.236, 23.0], [1.924, 4.129, 14.817], [3.234, 2.128, 20.717], [2.229, 2.236, 24.534], [10.077, 7.474, 20.451], [9.843, 0.35, 20.36], [0.621, 5.803, 20.802], [2.23, 9.237, 24.533], [0.578, 9.243, 20.94], [3.374, 7.486, 24.11], [7.151, 0.486, 22.706], [4.621, 3.994, 22.522], [1.901, 0.486, 22.72], [5.836, 0.352, 18.788], [0.788, 2.236, 23.002], [5.821, 2.186, 20.86], [7.163, 6.03, 18.897], [3.361, 9.182, 20.048], [9.92, 9.232, 24.472], [8.625, 7.482, 24.099], [9.43, 3.946, 20.386], [7.478, 2.234, 24.521], [4.48, 0.482, 20.357], [4.744, 7.667, 20.362], [0.788, 9.235, 23.001], [2.021, 9.503, 18.538], [7.151, 3.986, 22.708], [2.745, 4.201, 19.364], [8.451, 6.73, 17.49], [7.752, 9.461, 16.651], [7.148, 7.484, 22.714], [3.374, 3.986, 24.109], [9.92, 5.733, 24.469], [8.624, 3.983, 24.097], [3.136, 0.821, 18.578], [8.558, 1.894, 20.135], [4.671, 5.737, 24.484], [7.703, 4.07, 19.217], [2.228, 5.737, 24.529], [4.429, 3.782, 20.342], [2.596, 8.914, 16.884], [6.173, 7.84, 18.946], [4.673, 9.239, 24.479], [6.034, 5.734, 23.006], [5.069, 7.685, 16.534], [0.197, 3.612, 10.6], [3.305, 5.651, 16.517], [1.671, 9.388, 14.211], [9.064, 4.757, 11.277], [5.086, 3.015, 18.587], [7.367, 1.981, 17.009], [1.372, 5.571, 18.027], [8.572, 5.718, 14.956], [5.559, 5.698, 20.66], [8.573, 1.034, 15.434], [3.746, 8.137, 14.577], [10.39, 7.55, 15.7], [8.265, 0.349, 10.989], [4.391, 3.503, 15.385], [1.52, 1.221, 13.075], [8.975, 9.168, 19.391], [0.578, 0.539, 18.806], [9.692, 9.186, 13.72], [4.257, 1.946, 16.808]]}, "structure_after_r2SCAN": {"cell_angstrom": [10.5, 10.5, 30.0], "elements": "Si Si O O Si O Si O Si Si O O O O O O Si O O Si O O Si O O O O O Si O O O O Si O O Si Si O O Si O Si Si O O Si Si O O O O O O Si O O O O O O O Si O O Si O Si Si O O Si O O O Hf Hf O Hf Hf O Hf Hf O O O O O O Hf O O O O O O O O O Hf Hf O O O Hf Hf O O O Hf O O O O Hf O Hf O O Hf Hf O Hf Hf Hf Hf O O O O O Hf O Hf O O O O O Hf O O O Hf O O O O Dy O O La La O La La O La O La O O O Dy", "tags": "10101111000111100010000110110000000110011110001110101001110001100001000111221222111212212211122122212112111212222121112212112121112222112121112211111111111111111111", "positions_angstrom": [[3.119, 4.187, 14.728], [3.743, 7.962, 6.506], [10.068, 9.628, 16.166], [6.683, 7.696, 8.402], [9.016, 8.053, 12.49], [1.333, 7.97, 9.768], [7.329, 2.654, 12.481], [2.729, 5.637, 9.569], [7.82, 4.75, 7.56], [2.595, 2.684, 7.836], [5.491, 1.182, 6.673], [4.402, 1.259, 10.895], [0.387, 0.954, 11.022], [7.904, 2.738, 10.962], [5.725, 2.834, 12.578], [7.615, 5.301, 9.078], [2.109, 6.927, 8.816], [10.08, 1.79, 8.672], [6.385, 6.594, 10.882], [6.416, 6.373, 9.286], [4.412, 10.348, 8.635], [3.906, 3.559, 8.155], [4.159, 0.345, 7.098], [4.797, 8.072, 12.547], [4.658, -0.528, 15.749], [9.396, 4.462, 7.396], [6.6, 6.386, 13.595], [6.314, 9.908, 10.485], [6.806, 7.455, 6.79], [1.114, 6.364, 7.684], [6.284, 1.548, 9.169], [2.072, 2.208, 9.272], [2.573, 7.153, 5.654], [4.028, 4.717, 9.276], [5.128, 5.672, 8.623], [7.736, 1.134, 12.947], [10.221, 7.733, 9.811], [6.64, 1.864, 7.604], [7.368, 5.939, 6.534], [3.022, 2.625, 12.465], [0.572, 2.905, 15.635], [9.318, 6.504, 12.747], [0.153, 8.736, 14.903], [9.496, 8.738, 6.862], [3.752, 9.564, 6.206], [1.523, 3.654, 7.162], [4.179, 5.867, 17.066], [0.591, 2.17, 9.949], [4.48, 3.982, 10.632], [0.493, 5.216, 5.466], [5.478, 4.952, 17.285], [6.892, 3.44, 7.327], [8.172, 3.794, 13.268], [9.544, 8.254, 8.423], [1.056, 6.641, 6.092], [9.896, 6.234, 10.026], [7.465, 8.47, 12.348], [9.662, 8.651, 11.073], [3.296, 7.754, 8.071], [2.926, 1.389, 6.945], [8.011, 1.134, 7.206], [10.144, 4.149, 16.051], [4.388, 2.714, 11.654], [10.473, 7.84, 5.909], [5.292, 7.533, 6.174], [9.605, 1.288, 7.178], [10.063, 10.273, 6.796], [5.288, 0.423, 9.854], [0.107, 3.94, 6.458], [7.954, 8.522, 6.32], [10.096, 2.412, 6.07], [6.212, 7.364, 12.373], [-0.2, 3.316, 18.658], [5.337, 8.853, 20.71], [1.536, 3.509, 22.445], [8.255, 0.008, 23.827], [6.582, 1.719, 18.634], [4.254, 7.014, 22.252], [3.009, 0.01, 23.837], [5.67, 1.76, 22.726], [3.384, 6.277, 18.444], [5.584, 8.883, 17.042], [1.412, 1.908, 18.967], [9.506, 3.512, 22.241], [0.23, 7.391, 18.379], [9.505, 0.011, 22.245], [4.305, 1.764, 24.203], [0.118, 1.746, 20.632], [4.254, 0.014, 22.249], [0.422, 5.26, 22.727], [3.382, 5.42, 13.768], [8.295, 5.558, 20.088], [-0.159, 1.689, 14.833], [9.504, 7.011, 22.242], [1.535, 7.012, 22.447], [1.557, 2.358, 16.85], [9.553, 1.763, 24.201], [7.113, 8.761, 24.251], [7.112, 5.256, 24.256], [9.051, 8.104, 17.223], [5.67, 8.76, 22.729], [1.615, 3.49, 14.503], [2.89, 1.628, 20.438], [1.862, 1.76, 24.262], [9.728, 6.994, 20.194], [9.511, -0.115, 20.114], [0.329, 5.39, 20.538], [1.863, 8.761, 24.261], [0.215, 8.77, 20.689], [3.007, 7.01, 23.839], [6.784, 0.01, 22.435], [4.255, 3.518, 22.251], [1.534, 0.01, 22.449], [5.452, -0.13, 18.477], [0.422, 1.76, 22.73], [5.474, 1.687, 20.582], [6.846, 5.542, 18.619], [3.025, 8.68, 19.688], [9.554, 8.756, 24.201], [8.258, 7.007, 23.828], [9.072, 3.418, 20.106], [7.111, 1.758, 24.25], [4.122, -0.018, 20.067], [4.403, 7.176, 20.064], [0.421, 8.76, 22.73], [1.672, 9.074, 18.214], [6.785, 3.51, 22.436], [2.401, 3.746, 19.173], [8.178, 6.288, 17.279], [7.42, 8.946, 16.357], [6.781, 7.008, 22.443], [3.007, 3.51, 23.838], [9.553, 5.258, 24.198], [8.258, 3.508, 23.826], [2.805, 0.36, 18.267], [8.203, 1.408, 19.851], [4.304, 5.261, 24.213], [7.377, 3.576, 18.897], [1.861, 5.261, 24.258], [4.082, 3.306, 20.092], [2.188, 8.377, 16.578], [5.849, 7.355, 18.674], [4.306, 8.763, 24.207], [5.667, 5.258, 22.734], [4.693, 7.191, 16.253], [0.21, 3.521, 10.682], [2.983, 5.071, 16.239], [1.478, 9.208, 14.109], [9.054, 4.716, 11.174], [4.758, 2.583, 18.338], [6.878, 1.439, 16.72], [1.084, 5.16, 17.832], [8.355, 5.536, 14.794], [5.236, 5.214, 20.39], [8.213, 0.519, 15.15], [3.424, 7.694, 14.272], [10.15, 7.268, 15.484], [8.305, 0.351, 10.714], [4.063, 2.949, 15.112], [1.461, 1.21, 13.056], [8.613, 8.746, 19.145], [0.259, 0.112, 18.602], [9.506, 9.063, 13.695], [4.054, 1.431, 16.582]]}, "notes_on_the_results": {"known_limit": "Where our DFT code holds a lanthanide's 4f shell in the core, it uses pslibrary's PAW files with an added f projector. That projector was set by agreement with VASP, so a repeat in VASP isn't wholly independent. "}, "run_times": ["melt and quench of 2 cells with the learned potential PET-MAD, 64 runs (164 atoms): 2,838 to 6,521 s each on 4 vCPUs (AMD EPYC, Intel Xeon).", "r²SCAN relaxation in our DFT code, 127 runs (164 atoms): 148 to 838 s each on 16 vCPUs (AMD EPYC, Intel Xeon).", "HSE06 single point in our DFT code, 4 runs (164 atoms): 502 to 893 s each on 16 vCPUs (AMD EPYC, Intel Xeon)."]}